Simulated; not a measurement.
{"step": "CH3CH* + O* → CH2CH* + OH*", "face": "Cu(111)", "about": "Part of a network of reactions for the thermal atomic layer deposition of Cu on itself. The slab was cut from the crystal at rev-vdW-DF2's lattice (a = 3.608 Å), and is 6.2 Å thick, with its lowest 50% of atoms held. In rev-vdW-DF2's tests of this slab with Cl, CO and an adatom, a finer k-mesh than the energies' moved an energy of adsorption by up to 0.02 eV (1.4%), a wider cell (where the site was the same) by 0.03 eV (2.2%), and more held layers by 0.04 eV (3.0%), where the percentages are of those energies' mean size.", "method": "Plane-wave PAW DFT in our DFT code. rev-vdW-DF2 made the structures and vibrations, from starts that learned potentials proposed, and r²SCAN+rVV10, optB88-vdW and RPBE are single points on those structures. optB88-vdW is close kin to rev-vdW-DF2, so their agreement shows little, and RPBE has no dispersion, so it binds large fragments too weakly. A star marks what is adsorbed. Each fragment is alone in its cell on a clean face, where a film that grows is crowded and rough. Energies are electronic, with no zero-point energy unless they say so. The slab is Cu64, with its lowest 32 atoms held, in a cell of 0.90 nm² by 22.5 Å, with a dipole correction. Its k-mesh is 2×2 shifted for structures and 4×4 shifted for energies, which are extrapolated from a Gaussian smearing of 0.2 eV. Each energy had a search for lower electronic states. rev-vdW-DF2's also tested for a magnet, and the other methods have spin only where it found one. Wavenumbers are with the slab held still, so by the reduced mass the stretch of a bond to one of its atoms is too low, by up to about half where that atom is much the lighter. Reactants and products are each at their lowest found, and apart, from runs that aren't among those timed here. Atoms count as bonded within 1.22 times the sum of their covalent radii plus 0.1 Å, and hollows of different stacking aren't told apart.", "search": "The learned potential PET-MAD began 18 scans and 40 guesses with the bonds half made, and refined the lowest, which it also tried at 24 other places. Another learned potential climbed from 32 copies of the lowest tops. DFT tried 4 of the lowest paths, and a lower one may exist. Moves between sites and conformers are taken to be faster than the step. One calculator jumped between all these structures, which is the likely cause of any warning on its trajectory's energy.", "known_errors": ["Against 15 barriers of small molecules on Ru, Rh, Ir and NiAl, derived from measurements (three are those of functionals that match molecular beams, one of them RPBE), the mean absolute error was 0.41 eV (46% of the mean size) in rev-vdW-DF2, 0.50 (55%) in r²SCAN+rVV10, 0.35 (39%) in optB88-vdW and 0.16 (18%) in RPBE. On average rev-vdW-DF2 put the 7 from the gas 0.56 eV (77%) too low, the 5 splittings on the surface 0.29 eV (31%) too low and the 3 recombinations 0.28 eV (22%) too high. In rev-vdW-DF2, 29 differences between them of over 0.2 eV (0.87 on average) were 58% off, and 86% had the right sign. So rev-vdW-DF2 missed our pass mark (0.2 eV and 25%, with differences under 50% off and 85% right in sign). RPBE met it. Trends between faces are barely tested. No measured case had a halogen, a precursor or a large ligand, or was on Mo or a silicide.", "A random 162 steps were searched again on PET-MAD alone, about three times as hard and from another seed. In rev-vdW-DF2 its top was over 0.1 eV lower (about 14% of a typical barrier) in 24, and that much higher in 11. Only 10 of the lower ones were converged saddles that lead to the products, and those were at most 0.5 eV lower.", "As a test of the program alone, VASP made r²SCAN+rVV10 single points on the same structures for 1099 steps of smaller fragments without spin. Its barriers differed from our DFT code's by a mean 0.004 eV (0.6% of their mean size), and by at most 0.03."], "outcome": "The top is a saddle that was converged on DFT's forces, with a negative curvature along its mode. DFT relaxations from its two sides gave the structures before and after it. Those could stop at 0.05 eV/Å, so either may be a shelf and no true minimum.", "top_above_the_reactants_eV": {"rev-vdW-DF2": 0.62, "r²SCAN+rVV10": 0.75, "optB88-vdW": 0.62, "RPBE": 0.69, "range": "0.13 eV, 19% of their mean size (0.13 eV without RPBE)"}, "reaction_energy_eV": {"rev-vdW-DF2": -0.43, "r²SCAN+rVV10": -0.52, "optB88-vdW": -0.42, "RPBE": -0.3, "range": "0.22 eV, 53% of their mean size (0.10 eV without RPBE)", "signs": "agree"}, "rates": {"about": "By transition-state theory, at kT/h over the highest in free energy of the top and the two sides, with no tunnelling, diffusion or count of equivalent paths. Where two fragments meet, a constant is per site, and is to be multiplied by both coverages. The adsorbate's atoms vibrate harmonically on a rigid slab, with imaginary modes and those under 50 cm⁻¹ raised to that, which understates the entropy of what is loosely bound.", "°C": [200, 300, 400], "forward": {"rev-vdW-DF2_zero_point_change_to_the_top_eV": -0.12, "rev-vdW-DF2_prefactor_over_the_top_at_300_°C_per_s": "2.8e+12", "log10_rate_constant_per_s": {"rev-vdW-DF2": [7.1, 8.0, 8.7], "r²SCAN+rVV10": [5.7, 6.9, 7.8], "optB88-vdW": [7.1, 8.0, 8.7], "RPBE": [6.4, 7.5, 8.2], "range": [1.4, 1.1, 0.9], "range_without_RPBE": [1.4, 1.1, 0.9]}}, "backward": {"rev-vdW-DF2_zero_point_change_to_the_top_eV": -0.11, "rev-vdW-DF2_prefactor_over_the_top_at_300_°C_per_s": "2.6e+12", "log10_rate_constant_per_s": {"rev-vdW-DF2": [2.4, 4.1, 5.3], "r²SCAN+rVV10": [0.1, 2.2, 3.7], "optB88-vdW": [2.5, 4.2, 5.4], "RPBE": [3.1, 4.7, 5.8], "range": [3.0, 2.5, 2.1], "range_without_RPBE": [2.4, 2.0, 1.7]}}}, "in_rev-vdW-DF2": {"apart": {"CH3CH*": "C to 3 Cu", "O*": "O to 3 Cu", "CH2CH*": "C to 3 Cu; C to 1 Cu", "OH*": "O to 3 Cu"}, "along_the_path": {"before": {"eV_against_the_top_on_the_structures_mesh": -0.65, "parting_C3–H4_Å": 1.1, "forming_H4–O7_Å": 2.39, "bonded": "C to 3 Cu; O to 3 Cu"}, "top": {"eV_against_the_top_on_the_structures_mesh": 0.0, "parting_C3–H4_Å": 1.29, "forming_H4–O7_Å": 1.38, "bonded": "C to 2 Cu; O to 3 Cu"}, "after": {"eV_against_the_top_on_the_structures_mesh": -1.05, "parting_C3–H4_Å": 3.3, "forming_H4–O7_Å": 0.97, "bonded": "C to 3 Cu; O to 3 Cu"}}, "at_the_top": {"bonds_to_the_slab_Å": {"C1–Cu(s)": [2.0, 2.1], "O7–Cu(s)": [1.92, 1.97, 1.99]}, "own_bonds_Å": {"C1–H2": 1.1, "C1–C3": 1.44, "C3–H4": 1.29, "C3–H5": 1.1, "C3–H6": 1.1}, "bader_charge_e": -1.05, "bader_charges_e": {"C1": -0.33, "H2": 0.03, "C3": -0.14, "H4": 0.33, "H5": 0.03, "H6": 0.02, "O7": -0.99}, "work_function_eV": {"clean": 5.02, "with_it": 4.73}, "d_band_centre_of_the_bonded_atoms_when_clean_eV": -2.44, "largest_move_of_a_slab_atom_Å": 0.17, "wavenumbers_cm-1": "1214i 104 175 192 277 343 353 379 468 653 714 928 984 1169 1200 1253 1336 1426 2923 2928 3014", "structure_Å": "C1 0.00 0.00 1.74; H2 -0.58 -0.81 2.21; C3 0.94 0.60 2.64; H4 2.10 0.33 2.15; H5 1.10 1.69 2.53; H6 0.90 0.28 3.69; O7 3.14 0.30 1.25; Cu(s) -0.64 1.05 0.16; Cu(s) 0.62 -1.12 0.07; Cu(s) 1.94 1.17 -0.08; Cu(s) 3.18 -1.20 0.06; Cu(s) 4.53 1.13 0.12"}}, "run_times": ["a search for a fragment's poses with the learned potential PET-MAD (70 atoms): 349 s on 16 vCPUs (Intel Xeon).", "a search for a step's saddles with the learned potential PET-MAD (71 atoms): 1,601 s on 16 vCPUs (Intel Xeon).", "rev-vdW-DF2 search for a saddle and its ends in our DFT code, with the learned potential PET-MAD choosing the steps, 2 runs (71 atoms): 404 to 544 s each on 16 vCPUs (AMD EPYC, Intel Xeon).", "rev-vdW-DF2 relaxation of a slab in our DFT code (64 atoms): 33 s on 16 vCPUs (AMD EPYC).", "rev-vdW-DF2 single point on a slab in our DFT code, with a search for lower electronic states, 3 runs (64 to 71 atoms): 61 to 436 s each on 16 vCPUs (AMD EPYC, Intel Xeon).", "r²SCAN+rVV10 single point on a slab in our DFT code, with a search for lower electronic states, 2 runs (64 to 71 atoms): 156 to 283 s each on 16 vCPUs (AMD EPYC, Intel Xeon).", "optB88-vdW single point on a slab in our DFT code, with a search for lower electronic states, 2 runs (64 to 71 atoms): 51 to 188 s each on 16 vCPUs (AMD EPYC, Intel Xeon).", "RPBE single point on a slab in our DFT code, with a search for lower electronic states, 2 runs (64 to 71 atoms): 42 to 60 s each on 16 vCPUs (AMD EPYC).", "searches for saddles and their ends with a learned potential, and not DFT (71 atoms): 11 s on one shared H100.", "rev-vdW-DF2 force constants of an adsorbate by finite differences in our DFT code, 2 runs (71 atoms): 341 to 642 s each on 16 vCPUs (AMD EPYC, Intel Xeon)."]}